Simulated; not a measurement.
{"formula": "Y2TaNi9", "space_group": "P4/mmm", "property": "optical response and colour of a metal", "method": {"name": "r²SCAN", "program": "dft", "known_error": "In our tests on 21 metals, its reflectance near 633 nm missed the measured one by 4 percentage points in the median, but by 19 to 28 in copper, TiN and AuAl₂, and in an earlier test by 38 in VN."}, "notes": ["The spectrum is that of independent particles, without local fields or spin–orbit coupling. The free electrons' damping isn't calculated, but taken as 0.1 eV. The transitions between bands are smeared by 0.1 eV, and their lifetimes, which would smooth peaks and dips, are left out.", "A reflectance is a flat surface's at normal incidence, and the colour is that of its mirror reflection in daylight. They and ε are means over polarisations. The film is free-standing and has that mean ε, and the sunlight is AM1.5G. The sphere is far smaller than the wavelength, and a value for a range is a mean over photon energy.", "The lowest plasmon is taken as the first energy at which ε₁ rises through zero with an ε₂ under 2, or under 5 if that zero is sharp. The strongest peak of energy loss can lie far higher. Over 8 eV ε₁ often grazes zero, so the plasmon can be many eV wide, and another zero could have counted. Its energy hasn't been tested against measurement."], "values": {"unscreened_plasma_energy_of_free_electrons_eV": 3.07, "least_unscreened_plasma_energy_over_polarisations_eV": 2.96, "polarisation_of_plasmon_and_onset": "none, as they are those of the mean ε", "lowest_plasmon_eV": 14.83, "interband_onset_eV": null, "reflectance_percent": {"450 nm": 61, "550 nm": 60, "633 nm": 64, "650 nm": 64}, "permittivity_at_633_nm": {"ε1": 4.0, "ε2": 42}, "interband_ε2": {"0.5 eV": 8.6, "0.75 eV": 7.2, "1 eV": 19, "1.25 eV": 27, "1.5 eV": 38, "2 eV": 39, "3 eV": 25, "5 eV": 6.9}, "colour_CIELAB": {"L*": 82, "a*": 2, "b*": 1, "C*": 2}, "sunlight_absorbed_by_an_opaque_piece_percent": 42, "daylight_through_a_10_nm_film_percent": 12, "width_of_hyperbolic_range_eV": 0.0, "absorption_of_a_small_sphere_in_water_um2_per_um3": {"400 to 700 nm": 8.8, "700 to 1350 nm": 2.0}, "mean_interband_ε2_from_800_to_2500_nm": 20}, "structure": {"cell": {"a": 3.748, "c": 11.328}, "sites": [["Y", "2g", 0, 0, 0.3302], ["Ta", "1a", 0, 0, 0], ["Ni", "1c", 0.5, 0.5, 0], ["Ni", "2e", 0, 0.5, 0.5], ["Ni", "2h", 0.5, 0.5, 0.3222], ["Ni", "4i", 0, 0.5, 0.1503]], "relaxed_in": "r²SCAN", "starting_structure": "a guess, made by putting other elements into a known structure and scaling its cell"}, "ground_state": {"method": "r²SCAN", "program": "dft", "energy_above_hull_meV_per_atom": 116, "magnetic_order": "none"}, "notes_on_the_results": {"notes": ["The free electrons' plasma energy is 3.07 eV (3.1 across c and 3.0 along c). The mean ε₁ first rises through zero at 0.52 eV, but with an ε₂ of 14 that is too damped to count as a plasmon. The lowest zero that is sharp, or has little loss, is the plasmon at 14.83 eV.", "Up to 8 eV, the mean ε₂ of the transitions between bands has a local peak of 47 at 1.8 eV. It is already over 1 at 0.3 eV, the lowest energy that is looked at, so no onset is given. A clear window, in which it stays under 1 just above the plasmon, is looked for only where the plasmon lies under 5 eV.", "The absorption of a small sphere of it in water has no strong, clear peak between 0.5 and 5 eV, but rises to 72 μm² per μm³ by 5 eV. The sphere's plasmon needs ε₁ near −3.5 and a small ε₂.", "From 2.24 eV to 2.93 eV, ε₁ is negative for one polarisation and positive for another. But to count as hyperbolic it has to be larger in size than ε₂ in both, and no such range is 0.05 eV wide. Within that stretch it comes nearest at 2.84 eV, where ε is −5.5 + 22i across c and 2.2 + 27i along c."]}, "run_times": {"this_property": ["r²SCAN single point with independent-particle optics (12 atoms, 384 k-points, 192-point k-mesh for the optics, 210 bands, k·p interpolation between the k-points): 3.2 min on 4 vCPUs (AMD EPYC)."]}}